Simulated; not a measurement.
{"formula": "Ca3Rh4Ge4", "space_group": "I-43m", "property": "optical response and colour of a metal", "method": {"name": "r²SCAN", "program": "dft", "known_error": "In our tests on 21 metals, its reflectance near 633 nm missed the measured one by 4 percentage points in the median, but by 19 to 28 in copper, TiN and AuAl₂, and in an earlier test by 38 in VN."}, "notes": ["The spectrum is that of independent particles, without local fields or spin–orbit coupling. The free electrons' damping isn't calculated, but taken as 0.1 eV. The transitions between bands are smeared by 0.1 eV, and their lifetimes, which would smooth peaks and dips, are left out.", "A reflectance is a flat surface's at normal incidence, and the colour is that of its mirror reflection in daylight. They and ε are means over polarisations. The film is free-standing and has that mean ε, and the sunlight is AM1.5G. The sphere is far smaller than the wavelength, and a value for a range is a mean over photon energy. The dip is the lowest clear local minimum from 390 to 750 nm, and its place is only rough.", "The lowest plasmon is taken as the first energy at which ε₁ rises through zero with an ε₂ under 2, or under 5 if that zero is sharp. The strongest peak of energy loss can lie far higher. Over 8 eV ε₁ often grazes zero, so the plasmon can be many eV wide, and another zero could have counted. Its energy hasn't been tested against measurement."], "structure": {"cell": {"a": 7.561}, "sites": [["Ca", "6b", 0, 0.5, 0.5], ["Rh", "8c", 0.1355, 0.1355, 0.1355], ["Ge", "8c", 0.3147, 0.3147, 0.3147]], "relaxed_in": "r²SCAN", "starting_structure": "a calculated one, made by putting other elements into a structure from the Materials Project or the Crystallography Open Database and relaxing it with the learned potential PET-OMat"}, "values": {"unscreened_plasma_energy_of_free_electrons_eV": 2.59, "lowest_plasmon_eV": 13.82, "interband_onset_eV": null, "reflectance_percent": {"450 nm": 46, "550 nm": 42, "633 nm": 43, "650 nm": 43}, "permittivity_at_633_nm": {"ε1": 2.5, "ε2": 13}, "dip_in_reflectance": {"wavelength_nm": 540, "reflectance_percent": 42}, "interband_ε2": {"0.5 eV": 69, "0.75 eV": 52, "1 eV": 38, "1.25 eV": 18, "1.5 eV": 13, "2 eV": 13, "3 eV": 9.1, "5 eV": 6.1}, "colour_CIELAB": {"L*": 72, "a*": 2, "b*": -3, "C*": 3}, "sunlight_absorbed_by_an_opaque_piece_percent": 47, "daylight_through_a_10_nm_film_percent": 34, "absorption_of_a_small_sphere_in_water_um2_per_um3": {"400 to 700 nm": 20, "700 to 1350 nm": 8.2}, "mean_interband_ε2_from_800_to_2500_nm": 37}, "ground_state": {"method": "r²SCAN", "program": "dft", "energy_above_hull_meV_per_atom": 19, "magnetic_order": "none"}, "notes_on_the_results": {"notes": ["The mean ε₁ first rises through zero at 0.28 eV, but with an ε₂ of 98 that is too damped to count as a plasmon. The lowest zero that is sharp, or has little loss, is the plasmon at 13.82 eV.", "Up to 8 eV, the mean ε₂ of the transitions between bands has a local peak of 7.9 at 5.4 eV. It is already over 1 at 0.3 eV, the lowest energy that is looked at, so no onset is given. A clear window, in which it stays under 1 just above the plasmon, is looked for only where the plasmon lies under 5 eV.", "Between 0.5 and 5 eV, a small sphere of it in water absorbs with its most prominent peak at 4.76 eV, where its cross-section for each volume is 69 μm² per μm³ and ε is −0.83 + 6.3i. The sphere's plasmon needs ε₁ near −3.5 and a small ε₂."]}, "run_times": {"this_property": ["r²SCAN single point with independent-particle optics (11 atoms, 7×7×7 k-mesh, 176 bands, k·p interpolation between the k-points): 77 s on 4 vCPUs (AMD EPYC)."]}}